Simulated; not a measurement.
{"formula": "Ta2Al", "space_group": "P4_2/mnm", "property": "surface energy and work function", "of": {"face": "(1 0 0)", "termination": "Al, with 2 Ta at 0.56 Å beneath it as cut"}, "method": {"name": "r²SCAN on a slab", "program": "dft", "known_error": "In our r²SCAN tests, work functions were 0.2 eV too low on average and up to 0.7 (37 faces of 16 crystals), and five elements' mean surface energies within 21% of measurement; compounds' are untested."}, "notes": ["The surface stress is rough: in our test on one face of a metal, it went from 0.8 to 1.9 N/m with the mesh and the thickness.", "The slab is bare and stoichiometric. A learned potential (PET-OMat) chose its cut and starting positions, from which r²SCAN relaxed it. A reconstruction may have been missed, and no other thickness was tried.", "The values leave out spin–orbit coupling."], "caution": "The crystal's structure or ground state is in some doubt; see the notes after the results.", "structure": {"cell": {"a": 9.904, "c": 5.188}, "sites": [["Ta", "4f", 0.3979, 0.3979, 0], ["Ta", "8i", 0.1291, 0.4644, 0], ["Ta", "8j", 0.1814, 0.1814, 0.2518], ["Al", "2a", 0, 0, 0], ["Al", "8i", 0.0664, 0.7377, 0]], "relaxed_in": "r²SCAN", "starting_structure": "a calculated one from the Materials Project", "slab": {"atoms": 60, "thickness_A": 19.8, "surface_cell": {"a": 5.19, "b": 9.9, "gamma": 90.0}}}, "values": {"surface_energy_J_per_m2": 2.58, "work_function_eV": 4.49, "tensile_surface_stress_averaged_over_directions_N_per_m": 2.2, "outer_atoms_move_out_from_slab_middle_A": {"Al": 0.04}}, "ground_state": {"method": "r²SCAN", "program": "dft", "energy_above_hull_meV_per_atom": 0, "magnetic_order": "none"}, "notes_on_the_results": {"notes": ["The cut breaks 27.2 Ta–Ta (2.74 to 3.30 Å), 23.4 Ta–Al (2.86 to 3.06 Å) and 7.8 Al–Al (2.68 to 2.74 Å) bonds per nm², for the two new faces together.", "The remaining notes are on the crystal's structure and ground state.", "Learned potentials relaxed some other structures of this formula and put them higher, and DFT didn't calculate them, so one may still be lower."]}, "run_times": {"this_property": ["The learned potential PET-OMat, first guess at the structure, which DFT may not use (30 atoms): 10 s on 4 vCPUs (AMD EPYC).", "The learned potential PET-OMat, screening and relaxations of candidate slabs, 4 runs: from 37 s (at most 112 atoms, 1 face) to 1.8 min (at most 200 atoms, 4 faces) on 16 vCPUs (AMD EPYC), summing to 4.9 min.", "r²SCAN relaxation in a fixed cell, 5 runs (60 atoms, cell with vacuum): from 56 s (16 k-points, 6 steps) to 2.2 min (21 k-points, 7 steps) on 16 vCPUs (AMD EPYC), summing to 7.2 min.", "r²SCAN single point, 8 runs: from 29 s (30 atoms, 468 k-points) to 2.0 min (60 atoms, 44 k-points, cell with vacuum) on 16 vCPUs (AMD EPYC), summing to 8.9 min.", "Together these used 5.6 vCPU-hours.", "These runs were for 5 cuts of its faces together."]}}